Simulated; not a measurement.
{"formula": "TaNiTe5", "space_group": "Cmcm", "property": "Seebeck coefficient against doping and temperature", "of": {"carriers": "holes"}, "method": {"name": "Boltzmann equation at a constant relaxation time, on r²SCAN's bands with spin–orbit coupling and without rVV10", "program": "The DFT code and BoltzTraP2 26.3.1", "known_error": "In our tests on six undoped semimetals at 300 K, it had the wrong sign in four, and missed the measured coefficients by 9 to 177 μV/K. In later tests with the DFT code on ScAs and WSi₂, whose bands overlap by over 1 eV, it had the right signs, and missed their small coefficients by up to 7 μV/K. Our only test on a doped crystal whose bands overlap by over 0.1 eV in r²SCAN was Cu₃SbSe₄, which is really a semiconductor, and there it missed measured coefficients by up to 340 μV/K. Our checks add no k-points between the lines that a note describes, so a value can occasionally be off by several times what they show, above all where many bands cross near an edge, as in a supercell."}, "notes": ["Each mass is that of one parabolic band with as many holes and the same conductivity or Seebeck coefficient. Those are of the holes alone, and count the undoped crystal's own among them. The Seebeck mass is null where no such band was found.", "The values without an axis are for grains of all orientations side by side.", "While one sign of carrier conducts, the coefficient depends on how the relaxation time changes with energy, and not on its length. The second set of values has scattering in proportion to the density of states, which in doped crystals missed measurements by more, nearly always falling short, and sometimes had the wrong sign. Among undoped semimetals it had the measured sign in CoSi, NbP, NbAs, TaAs and ScAs, but on r²SCAN's bands not in Fe₂VAl.", "Doping only moves the Fermi level in the static crystal's bands, which is crude at 10²¹ per cm³. Phonon drag and polarons are left out, and whether the crystal can be so doped or so heated isn't calculated."], "caution": "Some of these results are doubtful; see the notes after them.", "structure": {"cell": {"a": 3.682, "b": 13.438, "c": 15.102}, "sites": [["Ni", "4a", 0, 0, 0], ["Ta", "4c", 0, 0.4884, 0.25], ["Te", "4c", 0, 0.8298, 0.25], ["Te", "8f", 0, 0.0993, 0.1446], ["Te", "8f", 0, 0.3957, 0.0741]], "relaxed_in": "r²SCAN+rVV10", "starting_structure": "a calculated one from the Materials Project"}, "values": {"net_doping_per_cm3": [1e+18, 1e+19, 1e+20, 1e+21], "seebeck_coefficient_microvolt_per_K": {"300 K": [-2, -2, -2, -2], "600 K": [-4, -4, -4, -3], "900 K": [-5, -5, -5, -3]}, "seebeck_coefficient_with_scattering_by_density_of_states_microvolt_per_K": {"300 K": [-1, -2, -2, -12], "600 K": [-4, -5, -6, -19], "900 K": [-9, -9, -10, -20]}, "seebeck_coefficient_by_axis_microvolt_per_K": {"a": {"300 K": [1, 1, 0, -2], "600 K": [2, 2, 1, -1], "900 K": [5, 5, 4, 1]}, "b": {"300 K": [15, 15, 15, 11], "600 K": [24, 24, 24, 25], "900 K": [31, 31, 32, 35]}, "c": {"300 K": [-13, -13, -13, -10], "600 K": [-24, -24, -23, -18], "900 K": [-38, -38, -37, -27]}}, "conductivity_over_relaxation_time_1e18_per_ohm_m_s": {"300 K": [150, 150, 150, 140], "600 K": [150, 150, 150, 140], "900 K": [150, 150, 150, 140]}, "conductivity_over_relaxation_time_by_axis_1e18_per_ohm_m_s": {"a": {"300 K": [300, 300, 300, 290], "600 K": [290, 290, 290, 290], "900 K": [290, 290, 290, 290]}, "b": {"300 K": [29, 29, 30, 35], "600 K": [30, 30, 30, 35], "900 K": [31, 31, 31, 35]}, "c": {"300 K": [120, 120, 110, 98], "600 K": [120, 120, 120, 100], "900 K": [120, 120, 120, 110]}}, "undoped_seebeck_coefficient_microvolt_per_K": {"300 K": -2, "600 K": -4, "900 K": -5}, "undoped_seebeck_coefficient_with_scattering_by_density_of_states_microvolt_per_K": {"300 K": -1, "600 K": -4, "900 K": -9}, "undoped_seebeck_coefficient_by_axis_microvolt_per_K": {"a": {"300 K": 1, "600 K": 2, "900 K": 5}, "b": {"300 K": 15, "600 K": 24, "900 K": 31}, "c": {"300 K": -13, "600 K": -24, "900 K": -38}}, "undoped_conductivity_over_relaxation_time_1e18_per_ohm_m_s": {"300 K": 150, "600 K": 150, "900 K": 150}, "undoped_conductivity_over_relaxation_time_by_axis_1e18_per_ohm_m_s": {"a": {"300 K": 300, "600 K": 290, "900 K": 290}, "b": {"300 K": 29, "600 K": 30, "900 K": 31}, "c": {"300 K": 120, "600 K": 120, "900 K": 120}}, "undoped_carriers_of_each_sign_per_cm3": {"300 K": 2.9e+21, "600 K": 2.9e+21, "900 K": 3e+21}, "fermi_level_below_the_valence_band_top_eV": {"300 K": [0.89, 0.89, 0.9, 0.99], "600 K": [0.89, 0.89, 0.9, 0.99], "900 K": [0.89, 0.89, 0.9, 0.98]}, "conductivity_mass_in_electron_masses": {"300 K": [0.81, 0.81, 0.83, 1.0], "600 K": [0.84, 0.84, 0.86, 1.0], "900 K": [0.88, 0.88, 0.89, 1.1]}, "seebeck_mass_in_electron_masses": {"300 K": [null, null, null, null], "600 K": [null, null, null, null], "900 K": [0.23, 0.23, 0.22, 0.15]}, "overlap_of_these_bands_eV": 2.04}, "ground_state": {"method": "r²SCAN+rVV10", "program": "dft", "energy_above_hull_meV_per_atom": 0, "magnetic_order": "none"}, "notes_on_the_results": {"notes": ["The undoped crystal's own electrons and holes change the coefficient by 10 μV/K or more up to 10²¹ per cm³ at 300 K, up to 10²¹ at 600 K and up to 10²¹ at 900 K, and the second set's often at heavier doping and lower temperature too. Those values, of which some even have their sign reversed, hang on the overlap, and on giving electrons and holes the same relaxation time. r²SCAN can close a real gap. HSE06 gives these bands no gap.", "The bands have an overlap of 2.04 eV, against an overlap of 1.95 eV without spin–orbit coupling. A narrow gap or an overlap can change much with the method, and these results with it.", "The sums count the calculated bands' states within 1.2 eV of the band edges, with BoltzTraP2's limit on the Fermi function's argument (fd._FD_XMAX) set to 60. For the second set, our script finds the mean squared velocity at each energy in bins of 0.005 meV, on up to eight randomly shifted k-meshes.", "BoltzTraP2 interpolated the bands from 2,490 k-points that symmetry leaves distinct, and misses further points in and around the overlap by about 4 meV. The crystal's lattice planes lie up to 15.1 Å apart, so each k-point near a band edge was put on a line of 12 across the zone, at right angles to those planes. As a check, the sums were repeated with lines of half as many, and with a Fourier series that is smoother from one line to the next, and on a coarser mesh of the interpolated bands, each time with other random shifts. That changes the given tables of Seebeck coefficients and conductivities by 2% or less, with a coefficient's size taken as at least 86 μV/K and at most 500.", "If the real crystal has a gap, even HSE06 may leave it too narrow or closed, since the structure was relaxed without one, which can move the bonds that set it.", "The undoped values hang on the overlap, and the coefficient above all on the assumption that electrons and holes have the same relaxation time.", "No doping that was calculated gives the coefficient the carriers' own sign, so they have no power factor."]}, "run_times": {"this_property": ["r²SCAN single point (14 atoms, 24 k-points): 13 s on 4 vCPUs (AMD EPYC).", "r²SCAN single point (14 atoms, 324 k-points): 16 s on 16 vCPUs (AMD EPYC).", "r²SCAN single point with band energies (14 atoms, 225 k-points, bands at 124 k-points): 22 s on 16 vCPUs (AMD EPYC).", "r²SCAN+SOC single point with band energies, 7 runs (14 atoms, 160 k-points): from 62 s (bands at 40 k-points) to 2.5 min (bands at 128 k-points) on 16 vCPUs, summing to 13 min.", "r²SCAN+SOC single point with band energies, 10 runs (14 atoms, 160 k-points): from 3.1 min (bands at 170 k-points) to 12 min (bands at 171 k-points) on 16 vCPUs (Intel Xeon), summing to 68 min.", "BoltzTraP2, band interpolation and Boltzmann transport, 3 runs (14 atoms, 27 bands): from 3.2 min (2,043 irreducible k-points) to 3.8 min (2,490 irreducible k-points) on 16 vCPUs, summing to 11 min.", "BoltzTraP2, band interpolation and Boltzmann transport (14 atoms, 27 bands, 2,490 irreducible k-points): 2.0 min on 4 vCPUs (AMD EPYC).", "Together these used 25 vCPU-hours."]}}